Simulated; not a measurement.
{"formula": "Cs3La2US6", "space_group": "C2/m", "property": "magnetic ordering temperature, exchange couplings and magnons", "method": {"name": "r²SCAN+rVV10 fit to collinear orders' energies, with a classical Monte Carlo", "program": "The DFT code and UppASD 6.0.2", "known_error": "Our tests had too few crystals with such spins to give its error."}, "notes": ["The couplings are from the energies of collinear orders, with the relaxed crystal held. 10 runs were made, in cells of up to 24 atoms. The k-meshes have 24 to 32 points.", "The Curie–Weiss temperature is much rougher than an ordering temperature, and can have the wrong sign where couplings compete.", "With the same couplings, quantum spins S would have mean-field and Curie–Weiss temperatures (S + 1)/S times as large as these classical ones.", "The remaining notes are on the crystal's structure and ground state.", "A partly filled 5f shell has several states in r²SCAN, and a calculation can end in one that is up to 0.1 eV per atom above the lowest, with another gap and another ranking of the magnetic orders.", "The ground state's moments on uranium are the spins alone, without the orbital moments that spin–orbit coupling brings. The real moments on uranium, and their order, may be quite different, or they may vanish.", "r²SCAN puts the filled 5f levels of uranium too high and the empty ones too low, so the real gap may be much wider than r²SCAN's.", "The ground state's two gaps alone don't show whether spin–orbit coupling has inverted the bands.", "r²SCAN+rVV10 can choose the wrong magnetic order, or give one to a crystal that really has none."], "caution": "Some of these results are doubtful; see the notes after them.", "values": {"neel_temperature_K": null}, "structure": {"cell": {"a": 7.392, "b": 12.817, "c": 8.402, "beta": 107.1}, "sites": [["Cs", "2a", 0, 0, 0], ["Cs", "4g", 0, 0.3317, 0], ["La", "4h", 0, 0.1664, 0.5], ["U", "2d", 0, 0.5, 0.5], ["S", "4i", 0.2366, 0, 0.689], ["S", "8j", 0.2256, 0.3367, 0.6878]], "relaxed_in": "r²SCAN+rVV10", "starting_structure": "a calculated one from the Alexandria database"}, "ground_state": {"method": "r²SCAN+rVV10", "program": "dft", "energy_above_hull_meV_per_atom": 4, "magnetic_order": "antiferromagnetic"}, "notes_on_the_results": {"notes": ["Those differ slightly, which adds to the error of any difference between the runs, and can by itself fail a check.", "The fit is too poor for any of the figures below to be given as a value. Such a misfit comes from couplings of more than two spins, from orbitals that are filled differently in different orders, or from longer couplings than could be fitted.", "They are fitted to E = −Σ J e·e over pairs of unit vectors, so a positive J favours parallel spins. There are 3 couplings, out to 8.4 Å, which take in those of longer bonds. Of the couplings, 2 are too small to tell from none, and taken as none. The fit misses the energies by 5.7 meV per spin, where those energies span 16 meV per spin. The spins are U 3.0 μB, by the orders' net moments. Spin–orbit coupling is left out, and the functional describes the f moments of U badly, so what follows may be far from the truth.", "The chief couplings in meV, each with the first atom's number of such neighbours and how their spins lie: U–U −1.95 (4 at 7.40 Å, opposed).", "All of one atom's couplings add up to: U +7.80 meV. In such a sum each counts as positive where it favours this order. In the model, parallel spins lie 7.8 meV per spin above this order, with the structure held.", "In the model this order is stable against every small turn, so no spiral, canting or other order lies lower.", "In a classical Monte Carlo (UppASD) it orders at 13 K, against 30 K in mean field. In one direction its order has next to no stiffness, since its layers or chains are hardly coupled or since couplings cancel, and a lone layer or chain of such spins never quite orders. So the Monte Carlo's figure is only an estimate: the temperature at which the order spreads across the finite sample that was simulated, or across one of its layers. Whether and where the real crystal orders would depend on its anisotropy and on quantum fluctuations, which are left out. The Curie–Weiss temperature is −30 K for these classical spins.", "Magnons, by UppASD's linear spin-wave theory without anisotropy: their band is 5.2 meV wide, and long waves travel at 5.1 km/s in the fastest direction. The long waves' speed in the slowest direction couldn't be settled."]}, "run_times": {"this_property": ["r²SCAN+rVV10 single point, 6 runs (24 atoms, spin-polarised): from 2.1 min to 21 min (both of those: 30 k-points) on 16 vCPUs, summing to 45 min.", "r²SCAN+rVV10 single point, 4 runs (24 atoms, spin-polarised): from 51 s (24 k-points) to 92 s (32 k-points) on 16 vCPUs (Intel Xeon), summing to 4.5 min.", "UppASD, classical Heisenberg Monte Carlo temperature scan with the model's ground state and spin waves (2 spins and 4 couplings per cell, supercells of some thousands of spins): 32 s on 16 vCPUs (AMD EPYC).", "Together these used 13 vCPU-hours."]}}